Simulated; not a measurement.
{"formula": "Ca2ZrSnO6", "space_group": "R3", "property": "Seebeck coefficient against doping and temperature", "of": {"carriers": "electrons"}, "method": {"name": "Boltzmann equation at a constant relaxation time, on HSE06's bands with spin–orbit coupling, as our own script fitted them to its levels and r²SCAN's", "program": "The DFT code and BoltzTraP2 26.3.1", "known_error": "In our only tests with gaps over 1 eV in r²SCAN, on three oxides and TiCoSb, whose gaps reach 2.2 eV, it fell short of all 14 measured coefficients, typically by a third."}, "notes": ["BoltzTraP2 interpolated the bands from 286 k-points that symmetry leaves distinct, and misses further points near the edges by about 1 meV.", "Each mass is that of one parabolic band with as many electrons and the same conductivity or Seebeck coefficient.", "The values without an axis are for grains of all orientations side by side.", "While one sign of carrier conducts, the coefficient depends on how the relaxation time changes with energy, and not on its length. The second set of values has scattering in proportion to the density of states, which in doped crystals missed measurements by more, nearly always falling short, and sometimes had the wrong sign.", "The highest power factor is sought among the dopings of 10¹⁷ to 10²¹ per cm³ that give the coefficient the carriers' own sign, and leave the Fermi level within 0.5 eV of the gap.", "Doping only moves the Fermi level in the static crystal's bands, which is crude at 10²¹ per cm³. Phonon drag and polarons are left out, and whether the crystal can be so doped or so heated isn't calculated.", "The remaining notes are on the crystal's structure and ground state.", "The gap in r²SCAN is typically 20 to 30% too narrow, by our tests."], "structure": {"cell": {"a": 5.631, "c": 14.148}, "sites": [["Ca", "3a", 0, 0, 0], ["Ca", "3a", 0, 0, 0.4991], ["Zr", "3a", 0, 0, 0.2274], ["Sn", "3a", 0, 0, 0.7259], ["O", "9b", 0.0771, 0.344, 0.799], ["O", "9b", 0.0805, 0.732, 0.3002]], "relaxed_in": "r²SCAN", "starting_structure": "a calculated one from the Alexandria database"}, "values": {"net_doping_per_cm3": [1e+18, 1e+19, 1e+20, 1e+21], "seebeck_coefficient_microvolt_per_K": {"300 K": [-554, -357, -174, -55], "600 K": [-652, -454, -262, -102], "900 K": [-708, -510, -314, -135]}, "seebeck_coefficient_with_scattering_by_density_of_states_microvolt_per_K": {"300 K": [-497, -301, -124, -21], "600 K": [-588, -391, -200, -48], "900 K": [-642, -443, -249, -76]}, "seebeck_coefficient_by_axis_microvolt_per_K": {"a": {"300 K": [-554, -357, -174, -55], "600 K": [-653, -455, -262, -102], "900 K": [-708, -510, -314, -136]}, "c": {"300 K": [-553, -356, -173, -54], "600 K": [-651, -454, -261, -101], "900 K": [-706, -508, -313, -134]}}, "conductivity_over_relaxation_time_1e18_per_ohm_m_s": {"300 K": [0.037, 0.37, 3.6, 31], "600 K": [0.034, 0.34, 3.4, 29], "900 K": [0.031, 0.31, 3.0, 26]}, "conductivity_over_relaxation_time_by_axis_1e18_per_ohm_m_s": {"a": {"300 K": [0.036, 0.36, 3.6, 31], "600 K": [0.034, 0.34, 3.3, 29], "900 K": [0.03, 0.3, 3.0, 26]}, "c": {"300 K": [0.038, 0.37, 3.7, 32], "600 K": [0.035, 0.35, 3.4, 30], "900 K": [0.031, 0.31, 3.0, 27]}}, "fermi_level_above_the_conduction_band_bottom_eV": {"300 K": [-0.1, -0.04, 0.03, 0.2], "600 K": [-0.26, -0.14, -0.01, 0.18], "900 K": [-0.45, -0.27, -0.08, 0.15]}, "conductivity_mass_in_electron_masses": {"300 K": [0.77, 0.77, 0.78, 0.9], "600 K": [0.83, 0.83, 0.84, 0.96], "900 K": [0.92, 0.92, 0.93, 1.1]}, "seebeck_mass_in_electron_masses": {"300 K": [1.6, 1.6, 1.6, 1.9], "600 K": [1.7, 1.7, 1.7, 1.8], "900 K": [1.8, 1.8, 1.8, 1.8]}, "highest_power_factor_over_relaxation_time_1e10_W_per_m_K2_s": {"300 K": 12, "600 K": 32, "900 K": 50}, "doping_at_that_power_factor_per_cm3": {"300 K": 2e+20, "600 K": 5e+20, "900 K": 7e+20}, "seebeck_coefficient_at_that_power_factor_microvolt_per_K": {"300 K": -120, "600 K": -138, "900 K": -160}, "gap_of_these_bands_eV": 5.99}, "ground_state": {"method": "r²SCAN", "program": "dft", "energy_above_hull_meV_per_atom": 21, "magnetic_order": "none"}, "notes_on_the_results": {"notes": ["The bands are r²SCAN's, corrected by a fit to HSE06's own levels at 41 k-points. Near the edges the fit misses a point that is left out of it by about 4 meV, on average.", "The bands have a gap of 5.99 eV, against a gap of 4.91 eV in r²SCAN with spin–orbit coupling.", "Within 0.3 eV of their bottom, the conduction bands have minima at the zone-boundary point k = (0, 0.5, 1) (3 valleys) and at Γ (one valley, 0.07 eV higher). Here k is in the reciprocal axes of the conventional cell. Valleys with a barrier of under 15 meV between them count as one.", "The remaining notes are on the crystal's structure and ground state.", "The crystal lies 21 meV per atom above another structure of this formula, one from our own calculations in space group P2_1/c."]}, "run_times": {"this_property": ["r²SCAN+SOC single point with band energies, 4 runs (10 atoms, 4×4×4 k-mesh): from 15 s (bands at 60 k-points) to 37 s (bands at 69 k-points) on 16 vCPUs (Intel Xeon), summing to 1.9 min.", "r²SCAN+SOC single point with band energies, 3 runs (10 atoms, 4×4×4 k-mesh): from 14 s (bands at 3 k-points) to 21 s (bands at 10 k-points) on 4 vCPUs (Intel Xeon), summing to 53 s.", "Gaussian-process model of a hybrid's correction to the bands, 3 runs: 2 to 4 s each on 4 vCPUs (Intel Xeon), summing to 8 s.", "HSE06+SOC single point with band energies, 2 runs (10 atoms, 50 k-points, light settings): 2.9 min (bands at 18 k-points) and 2.9 min (bands at 13 k-points) on 16 vCPUs (Intel Xeon).", "BoltzTraP2, band interpolation and Boltzmann transport (10 atoms, 24 bands, 286 irreducible k-points): 13 s on 4 vCPUs (Intel Xeon).", "BoltzTraP2, band interpolation and search for valleys (10 atoms, 24 bands, 286 irreducible k-points): 4 s on 4 vCPUs (Intel Xeon).", "Together these used 2.1 vCPU-hours."]}}